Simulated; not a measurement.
{"formula": "Hf3Pt3Zn2", "space_group": "P6_3/mcm", "property": "electric field gradients and quadrupole couplings", "method": {"name": "r²SCAN", "program": "dft", "known_error": "These runs use's own PAW data, which differ from the ground state's."}, "notes": ["The gradients are for atoms at rest. Vzz is the tensor's principal value of largest size. A coupling is the size of eQVzz/h, for the isotope's tabulated quadrupole moment Q (Stone, IAEA, INDC(NDS)-0833, 2021).", "Spin–orbit coupling is left out, which can move the gradients at and beside Hf and Pt. In our tests it moved some heavy elements' by next to nothing, and Bi's in Bi₂Se₃ by over half.", "We haven't compared a gradient at Pt with measurement, so the known error doesn't cover it."], "caution": "Some of these results are doubtful; see the notes after them.", "values": {"sites": {"Hf": {"Vzz_1e21_V_per_m2": 12.8, "asymmetry": 0.43, "isotope": "177Hf", "quadrupole_coupling_size_MHz": 1045, "highest_NQR_line_MHz": 220}, "Pt": {"Vzz_1e21_V_per_m2": 9.91, "asymmetry": 0.56, "Vzz_axis": "at right angles to c"}, "Zn": {"Vzz_1e21_V_per_m2": 0.32, "asymmetry": 0.0, "isotope": "67Zn", "quadrupole_coupling_size_MHz": 0.931, "highest_NQR_line_MHz": 0.279}}}, "structure": {"cell": {"a": 7.876, "c": 5.208}, "sites": [["Hf", "6g", 0.2544, 0, 0.25], ["Pt", "6g", 0.6081, 0, 0.25], ["Zn", "4d", "1/3", "2/3", 0]], "relaxed_in": "r²SCAN", "starting_structure": "a calculated one from the Alexandria database"}, "ground_state": {"method": "r²SCAN", "program": "dft", "energy_above_hull_meV_per_atom": 62, "magnetic_order": "none"}, "notes_on_the_results": {"notes": ["By Löwdin's projections in the DFT code, Pt's d orbitals hold 8.98 electrons, and dxy + dx²−y² − (dxz + dyz)/2 − dz² is −0.11, with z along the axis of Vzz. These counts move charge from anions to cations, so they compare only between sites with like neighbours, and to about 0.03 electron. A positive imbalance makes Vzz more positive, but uneven p orbitals, which aren't counted, often outweigh it.", "The gradient at Pt is what is left of large parts that cancel.", "At Hf and Zn, a coarser mesh of k-points may change the gradient by up to a quarter, or by 0.04 × 10²¹ V/m² where it is small."]}, "run_times": {"this_property": ["r²SCAN single point with electric field gradients (16 atoms, 768 k-points): 3.5 min on 4 vCPUs (Intel Xeon).", "r²SCAN single point with electric field gradients on a coarser k-mesh as a check (16 atoms, 490 k-points): 70 s on 4 vCPUs (Intel Xeon).", "r²SCAN single point (16 atoms, 490 k-points): 1.9 min on 4 vCPUs (Intel Xeon).", "Together these used 26 vCPU-minutes."]}}